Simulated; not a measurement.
{"fragment": "MoHO2Cl", "formula": "MoHO2Cl", "face": "Mo(110)", "about": "Part of a network of reactions for the thermal atomic layer deposition of Mo on itself. The slab was cut from the crystal at rev-vdW-DF2's lattice (a = 3.149 Å), and is 6.7 Å thick, with its lowest 50% of atoms held. In rev-vdW-DF2's tests of this slab with Cl, CO and an adatom, a finer k-mesh than the energies' moved an energy of adsorption by up to 0.03 eV (1.5%), a wider cell (where the site was the same) by 0.02 eV (0.8%), and more held layers by 0.02 eV (0.9%), where the percentages are of those energies' mean size. ", "method": "Plane-wave PAW DFT. rev-vdW-DF2 made the structures and vibrations, from starts that learned potentials proposed, and r²SCAN+rVV10, optB88-vdW and RPBE are single points on those structures. optB88-vdW is close kin to rev-vdW-DF2, so their agreement shows little, and RPBE has no dispersion, so it binds large fragments too weakly. A star marks what is adsorbed. Each fragment is alone in its cell on a clean face, where a film that grows is crowded and rough. Energies are electronic, with no zero-point energy unless they say so. The slab is Mo64, with its lowest 32 atoms held, in a cell of 1.12 nm² by 22.5 Å, with a dipole correction. Its k-mesh is 2×2 shifted for structures and 3×3 for energies, which are extrapolated from a Gaussian smearing of 0.2 eV. Each energy had a search for lower electronic states. rev-vdW-DF2's also tested for a magnet, and the other methods have spin only where it found one. Free molecules and solids were relaxed in rev-vdW-DF2 too, in cells and meshes of their own, and each method has one cutoff for them and the slab. Atoms count as bonded within 1.22 times the sum of their covalent radii plus 0.1 Å, and hollows of different stacking aren't told apart. Wavenumbers are with the slab held still, so by the reduced mass the stretch of a bond to one of its atoms is too low, by up to about half where that atom is much the lighter.", "search": "The learned potential PET-MAD relaxed 112 starts, which were made by docking it at random sites. It then tried 64 changes to the lowest. Another learned potential relaxed 144 more starts. DFT relaxed 5 of the proposed structures.", "known_errors": ["Against 9 binding energies of H, O and small molecules on Ru, Rh and Ir, derived from measurements, the mean absolute error was 0.33 eV (29% of the mean size) in rev-vdW-DF2, 0.49 (43%) in r²SCAN+rVV10, 0.33 (29%) in optB88-vdW and 0.29 (25%) in RPBE. In rev-vdW-DF2, all of them were too strong. RPBE's error is mostly that of NH₃ and two alkanes, which it binds too weakly or not at all. In rev-vdW-DF2, 7 differences between them of over 0.2 eV (0.61 on average) were 25% off, and 100% had the right sign. So rev-vdW-DF2 missed our pass mark (0.2 eV and 25%, with differences under 50% off and 85% right in sign). Trends between faces are barely tested. No measured case had a halogen, a precursor or a large ligand, or was on Mo or a compound.", "In all 26 whole reactions that were checked against tabulated enthalpies (of metal halides, carbonyls and RuO₄), all four methods put the way from the gaseous precursor to the film too far uphill, by a mean 1.6 to 1.9 eV a molecule (47% to 57% of the mean size). Their spread doesn't show this error, and how it's shared among the steps is unknown.", "A random 75 early fragments were searched again, about three times as hard and from another seed. In rev-vdW-DF2 that found a state over 0.1 eV lower (3% of a mean formation energy) in 6 of them, by at most 0.8 eV. The larger ones among them had had about 50 to 65 starts on PET-MAD, where later ones have 112."], "first_starts_that_became_something_else_on_PET-MAD": {"MoO2Cl* + H*": 22, "MoHO2* + Cl*": 20, "MoHOCl* + O*": 9, "MoO2* + Cl* + H*": 2, "others": 3}, "formation_energy_eV": {"reaction": "Mo(solid) + HCl(g) + 2 H2O(g) → MoHO2Cl* + 2 H2(g)", "rev-vdW-DF2": -4.22, "r²SCAN+rVV10": -4.55, "optB88-vdW": -4.46, "RPBE": -3.01, "range": "1.54 eV, 38% of their mean size (0.33 eV without RPBE)", "signs": "agree"}, "in_rev-vdW-DF2": {"bonded": "Mo to 4 Mo; H to 2 Mo; O to 3 Mo (×2)", "bonds_to_the_slab_Å": {"Mo1–Mo(s)": [2.47, 2.55, 2.78, 2.9], "H3–Mo(s)": [1.97, 2.02], "O4–Mo(s)": [2.1, 2.14, 2.15], "O5–Mo(s)": [2.11, 2.11, 2.12]}, "own_bonds_Å": {"Mo1–Cl2": 2.3, "Mo1–H3": 1.93, "Mo1–O4": 2.18, "Mo1–O5": 2.22}, "bader_charge_e": -2.14, "bader_charges_e": {"Mo1": 1.01, "Cl2": -0.53, "H3": -0.41, "O4": -1.11, "O5": -1.1}, "work_function_eV": {"clean": 4.84, "with_it": 5.32}, "d_band_centre_of_the_bonded_atoms_when_clean_eV": -0.21, "largest_move_of_a_slab_atom_Å": 0.15, "wavenumbers_cm-1": "33 55 123 152 185 292 327 345 361 378 449 456 814 897 1133", "poses_and_their_eV_above_it_on_the_structures_mesh": [["Mo to 4 Mo; H to 2 Mo; O to 3 Mo (×2)", 0.0], ["Mo to 4 Mo; Cl to 2 Mo; H to 2 Mo; O to 3 Mo (×2)", 0.03], ["Mo to 4 Mo; Cl to 3 Mo; H to 1 Mo; O to 2 Mo; O to 3 Mo", 0.04], ["Mo to 4 Mo; Cl to 3 Mo; H to 2 Mo; O to 3 Mo (×2)", 0.12], ["Mo to 4 Mo; Cl to 2 Mo; H to 2 Mo; O to 3 Mo; O to 2 Mo", 0.37]], "structure_Å": "Mo1 0.00 0.00 1.87; Cl2 -0.38 0.87 3.97; H3 0.41 -1.83 1.44; O4 2.10 0.36 1.40; O5 -2.12 -0.48 1.39; Mo(s) -0.89 -1.48 0.00; Mo(s) -1.81 1.19 0.13; Mo(s) 1.87 -1.35 0.12; Mo(s) 0.88 1.33 -0.01; Mo(s) 3.62 1.16 0.12; Mo(s) -3.61 -1.31 0.13"}, "run_times": ["a search for a fragment's poses with the learned potential PET-MAD (69 atoms): 968 s on 16 vCPUs (Intel Xeon).", "relaxations with a learned potential, and not DFT (69 atoms): 25 s on one shared H100.", "rev-vdW-DF2 relaxation of a slab, 6 runs (64 to 69 atoms): 29 to 186 s each on 16 vCPUs (AMD EPYC, Intel Xeon).", "rev-vdW-DF2 single point on a slab, with a search for lower electronic states, 4 runs (64 to 69 atoms): 19 to 426 s each on 16 vCPUs (AMD EPYC).", "r²SCAN+rVV10 single point on a slab, with a search for lower electronic states, 2 runs (64 to 69 atoms): 123 to 314 s each on 16 vCPUs (AMD EPYC, Intel Xeon).", "optB88-vdW single point on a slab, with a search for lower electronic states, 2 runs (64 to 69 atoms): 37 to 87 s each on 16 vCPUs (AMD EPYC, Intel Xeon).", "RPBE single point on a slab, with a search for lower electronic states, 2 runs (64 to 69 atoms): 32 to 43 s each on 16 vCPUs (AMD EPYC, Intel Xeon).", "rev-vdW-DF2 force constants of an adsorbate by finite differences in the DFT code (69 atoms): 465 s on 16 vCPUs (Intel Xeon)."]}